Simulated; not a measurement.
{"material": "amorphous SiO₂/largely crystalline HfO₂ with an oxide layer of 50% Ba and 50% Th", "family": "dipole layers between amorphous silica and largely crystalline hafnia", "design": {"dopant": "Ba", "codopant": "Th", "share": 50}, "added_cations_1e14_per_cm2": {"Ba": 3.63, "Th": 3.63}, "method": "Learned potentials made this structure. NEP89 quenched the two films, and PET-MAD relaxed them, and then, with every mass set to 25 u, melted the middle of the stack at 5000 K, held it at 3200 K for 4.5 ps, cooled it to 1400 K in 9 ps and then to 100 K, and relaxed it. r²SCAN at 500 eV (PAW, Γ point, dipole correction) then relaxed it for up to 12 steps, towards 0.12 eV/Å. Atoms tagged 0 stayed where the potentials put them, and those tagged 2 moved as one body. The undoped stacks' and crystalline oxides' values were calculated beforehand in the DFT code, with the same PAW files. A threshold shift is the vacuum step of a blank, which is the same stack with a layer of HfO₂, less this stack's.", "check_against_measurements": "This method missed its check: for six elements, differences between mean shifts were 0.32 V off, where 0.25 was allowed and predicting no change gives 0.44. That supports a large change's direction, and not its size. The other quantities are unchecked. No measured shift was compared for Ba. No measured shift was compared for Th.", "limits": "There is no silicon channel, gate metal or fixed charge, and the layer was put at the interface by hand. The potentials have no explicit long-range electrostatics. PET-MAD's energies favour large dipoles more than r²SCAN's do, so it probably exaggerates differences between layers. The slab's free faces can set its gap. The melt's height is fixed by an assumed volume for each oxide, which the added thickness mostly repeats.", "note": "This is one small glass. Its step scatters from glass to glass by 0.6 to 1.2 V, depending on the layer, so only the mean of many is a prediction. A state's shares are as the DFT code divides it among the atoms, and another division would give other shares.", "zero_of_the_shifts": "The blank only adds HfO₂ to HfO₂, which should shift nothing, yet its vacuum step lies 0.26 ± 0.05 V from that of the stack with no layer, for an unknown cause. So the zero of these shifts is unsure by about that much, and those from the blank were mostly more negative than the measured ones.", "threshold_shift_of_all_cells_V": {"mean": -1.018, "standard_error": 0.074, "cells": 128, "mean_from_the_stack_with_no_layer": -0.753}, "r2SCAN": {"vacuum_step_hafnia_less_silica_eV": -1.036, "slab_gap_eV": 3.893, "highest_filled_state_shares": {"O": 0.94, "Si": 0.05, "Hf": 0.0, "Th": 0.0, "Ba": 0.02}, "lowest_empty_state_shares": {"O": 0.54, "Si": 0.03, "Hf": 0.11, "Th": 0.29, "Ba": 0.03}, "threshold_shift_V": -0.66, "largest_force_left_eV_per_angstrom": 0.059, "dopants": {"Ba": {"effective_coordination_number": 6.65, "oxygen_bond_angstrom": 2.716, "share_of_its_oxygens_on_Si": 0.46, "share_of_its_oxygens_on_Hf": 0.5}, "Th": {"effective_coordination_number": 5.12, "oxygen_bond_angstrom": 2.283, "share_of_its_oxygens_on_Si": 0.25, "share_of_its_oxygens_on_Hf": 0.5}}, "Si_O_Si_bridges": 44, "oxygens_on_one_Si": 8, "O_O_bonds": 0}, "structure_from_the_learned_potentials": {"cell_angstrom": [10.5, 10.5, 30.0], "elements": "O O O O O Si Si O O O O O O O Si O O Si O O O Si Si Si Si O O Si O O O Si O Si O O O O O O O Si O O O Si O Si O O Si Si O O Si O Si O O Si Si O O O Si O Si O O Si O Si O O O O Hf Hf O Hf Hf O O O O O O O O Hf O O Hf Hf O Hf O Hf Hf O O O Hf O Hf Hf O Hf O Hf O O O O Hf O Hf Hf O Hf O Hf O Hf O O O O O O O O O O O O O O O Hf Hf Hf O O O O O O O Th O O Th Ba Ba Th O Ba O O O Ba Th O", "tags": "00010000110000011110000101110100111110010010011010111110110100111001111021121221221111122221212221111121122211212212122211121112221211222121211211111111111111111111", "positions_angstrom": [[8.595, 2.858, 5.349], [7.49, 2.323, 7.659], [4.572, 2.184, 7.943], [1.923, 5.045, 12.163], [8.938, 7.068, 8.6], [7.246, 3.088, 6.25], [4.482, 1.883, 6.354], [7.182, 4.684, 6.532], [4.588, 4.262, 12.385], [5.181, 2.56, 10.541], [0.291, 10.341, 8.013], [3.583, 8.041, 5.897], [9.866, 8.601, 6.307], [5.073, 6.066, 6.461], [10.054, 2.414, 5.951], [7.269, 3.481, 11.951], [9.895, 4.539, 11.839], [4.822, 1.408, 9.385], [5.959, 0.337, 9.477], [5.875, 2.416, 5.67], [7.478, 7.368, 6.499], [3.532, 6.531, 6.501], [8.811, 2.454, 8.581], [4.172, 8.296, 12.172], [6.568, 6.095, 7.036], [8.73, 3.583, 9.686], [1.676, 9.019, 10.191], [5.59, 1.946, 14.806], [2.935, 6.519, 8.022], [3.468, 5.008, 10.072], [10.207, 0.818, 5.613], [3.209, 9.513, 6.484], [1.71, 0.325, 14.552], [0.45, 8.705, 11.191], [0.644, 9.566, 12.53], [1.121, 8.284, 14.849], [9.018, 1.138, 9.53], [2.65, 5.409, 5.687], [6.499, 6.269, 8.657], [3.337, 0.748, 9.814], [4.184, 0.282, 6.109], [2.167, 3.931, 6.228], [0.943, 5.491, 9.752], [8.343, 9.506, 8.126], [10.048, 2.59, 7.561], [7.644, 6.836, 9.668], [4.13, 1.629, 15.473], [9.527, 10.202, 9.023], [7.972, 5.709, 10.734], [0.786, 3.398, 5.525], [3.48, 5.226, 11.683], [1.627, 9.401, 13.801], [9.688, 9.343, 10.381], [4.122, 8.899, 10.681], [0.605, 5.553, 11.349], [2.064, 4.099, 7.863], [3.085, 9.65, 9.667], [3.112, 8.927, 13.244], [1.741, 9.798, 5.889], [8.451, 4.263, 11.106], [8.673, 8.107, 7.331], [3.147, 9.31, 8.087], [0.27, 7.135, 11.579], [7.013, 6.334, 13.308], [7.126, 7.757, 12.539], [3.262, 2.797, 5.824], [2.335, 5.307, 8.933], [7.133, 7.907, 10.794], [5.587, 1.876, 13.117], [5.623, 3.079, 11.985], [5.648, 8.541, 12.782], [0.245, 10.005, 6.423], [3.921, 2.786, 24.584], [2.556, 6.262, 20.803], [5.095, 2.802, 21.04], [1.479, 2.786, 24.645], [8.81, 1.017, 20.52], [2.628, 4.535, 24.219], [9.129, 8.035, 22.631], [0.823, 9.852, 19.167], [0.04, 6.284, 23.121], [9.169, 9.79, 24.581], [5.104, 6.257, 20.957], [4.71, 7.49, 18.714], [10.108, 1.198, 18.937], [2.212, 4.997, 15.459], [1.491, 2.453, 17.213], [9.169, 2.789, 24.583], [6.727, 2.787, 24.638], [2.627, 1.035, 24.218], [6.408, 1.038, 22.82], [5.03, 4.464, 19.046], [7.874, 4.537, 24.212], [3.669, 4.58, 20.54], [1.479, 9.783, 24.644], [0.042, 2.787, 23.115], [9.131, 1.043, 22.627], [1.132, 2.767, 19.34], [3.845, 1.172, 20.479], [7.772, 2.78, 20.83], [2.579, 2.838, 20.755], [10.309, 9.892, 20.938], [2.628, 8.034, 24.221], [7.73, 6.227, 20.637], [1.102, 6.388, 19.387], [5.29, 6.287, 23.111], [6.404, 4.538, 22.821], [7.875, 8.036, 24.213], [7.738, 9.854, 20.472], [2.45, 0.678, 16.34], [3.881, 1.038, 22.633], [10.113, 8.108, 18.918], [6.728, 6.288, 24.636], [3.921, 9.79, 24.59], [8.653, 8.053, 20.383], [3.879, 8.041, 22.634], [3.861, 7.887, 20.473], [7.878, 1.038, 24.21], [1.156, 1.036, 22.829], [0.043, 9.785, 23.114], [10.258, 6.265, 20.906], [8.918, 4.551, 20.456], [8.992, 3.361, 15.827], [5.29, 2.787, 23.112], [7.574, 4.433, 18.822], [0.692, 10.114, 17.13], [1.098, 6.666, 17.358], [1.154, 4.538, 22.833], [1.481, 6.284, 24.651], [3.924, 6.287, 24.587], [3.529, 9.709, 16.853], [6.729, 9.788, 24.639], [10.307, 4.494, 18.874], [4.618, 9.788, 20.804], [9.126, 4.543, 22.628], [3.877, 4.541, 22.631], [9.169, 6.286, 24.592], [2.198, 0.801, 19.371], [1.156, 8.031, 22.832], [6.356, 2.883, 19.391], [5.29, 9.788, 23.115], [6.342, 6.21, 18.957], [8.418, 9.715, 16.563], [6.406, 8.038, 22.822], [4.844, 1.593, 18.798], [3.894, 6.711, 12.124], [7.563, 1.456, 18.547], [2.264, 4.585, 18.932], [5.866, 3.537, 15.057], [7.367, 5.166, 15.188], [9.282, 6.144, 15.802], [10.329, 2.838, 20.949], [9.96, 8.173, 16.445], [7.294, 0.155, 11.57], [3.394, 7.348, 16.037], [0.439, 4.588, 16.431], [6.131, 5.939, 16.816], [3.986, 3.888, 16.809], [2.112, 8.342, 19.53], [8.256, 8.728, 13.04], [7.52, 7.796, 18.685], [5.973, 9.79, 17.918], [8.834, 1.312, 16.726], [6.794, 1.13, 15.497]]}, "structure_after_r2SCAN": {"cell_angstrom": [10.5, 10.5, 30.0], "elements": "O O O O O Si Si O O O O O O O Si O O Si O O O Si Si Si Si O O Si O O O Si O Si O O O O O O O Si O O O Si O Si O O Si Si O O Si O Si O O Si Si O O O Si O Si O O Si O Si O O O O Hf Hf O Hf Hf O O O O O O O O Hf O O Hf Hf O Hf O Hf Hf O O O Hf O Hf Hf O Hf O Hf O O O O Hf O Hf Hf O Hf O Hf O Hf O O O O O O O O O O O O O O O Hf Hf Hf O O O O O O O Th O O Th Ba Ba Th O Ba O O O Ba Th O", "tags": "00010000110000011110000101110100111110010010011010111110110100111001111021121221221111122221212221111121122211212212122211121112221211222121211211111111111111111111", "positions_angstrom": [[8.595, 2.858, 5.349], [7.49, 2.323, 7.659], [4.572, 2.184, 7.943], [1.967, 5.12, 12.16], [8.938, 7.068, 8.6], [7.246, 3.088, 6.25], [4.482, 1.883, 6.354], [7.182, 4.684, 6.532], [4.653, 4.352, 12.323], [5.228, 2.671, 10.458], [0.291, 10.341, 8.013], [3.583, 8.041, 5.897], [9.866, 8.601, 6.307], [5.073, 6.066, 6.461], [10.054, 2.414, 5.951], [7.338, 3.556, 11.873], [9.943, 4.622, 11.835], [4.88, 1.446, 9.388], [6.048, 0.411, 9.504], [5.875, 2.416, 5.67], [7.478, 7.368, 6.499], [3.532, 6.531, 6.501], [8.811, 2.454, 8.581], [4.289, 8.37, 12.04], [6.568, 6.095, 7.036], [8.817, 3.61, 9.661], [1.768, 9.04, 10.224], [5.878, 2.206, 14.648], [2.935, 6.519, 8.022], [3.474, 5.047, 10.068], [10.207, 0.818, 5.613], [3.209, 9.513, 6.484], [2.007, 0.681, 14.255], [0.515, 8.783, 11.197], [0.703, 9.757, 12.461], [1.398, 8.644, 14.732], [9.021, 1.141, 9.524], [2.65, 5.409, 5.687], [6.499, 6.269, 8.657], [3.423, 0.748, 9.843], [4.184, 0.282, 6.109], [2.167, 3.931, 6.228], [0.953, 5.549, 9.752], [8.343, 9.506, 8.126], [10.048, 2.59, 7.561], [7.651, 6.869, 9.637], [4.437, 1.939, 15.35], [9.527, 10.202, 9.023], [8.043, 5.756, 10.678], [0.786, 3.398, 5.525], [3.52, 5.311, 11.673], [1.836, 9.711, 13.621], [9.739, 9.349, 10.364], [4.272, 8.838, 10.506], [0.653, 5.641, 11.354], [2.064, 4.099, 7.863], [3.16, 9.657, 9.652], [3.258, 9.186, 12.993], [1.741, 9.798, 5.889], [8.528, 4.326, 11.059], [8.673, 8.107, 7.331], [3.147, 9.31, 8.087], [0.338, 7.219, 11.623], [7.133, 6.409, 13.109], [7.22, 7.86, 12.433], [3.262, 2.797, 5.824], [2.335, 5.307, 8.933], [7.189, 7.987, 10.718], [5.691, 1.984, 13.0], [5.693, 3.192, 11.89], [5.739, 8.619, 12.71], [0.245, 10.005, 6.423], [4.256, 3.258, 24.224], [2.913, 6.727, 20.458], [5.444, 3.258, 20.681], [1.814, 3.258, 24.284], [9.13, 1.46, 20.173], [2.963, 5.007, 23.858], [9.463, 8.507, 22.27], [1.174, 10.302, 18.838], [0.375, 6.756, 22.76], [9.504, 10.262, 24.22], [5.444, 6.731, 20.599], [5.088, 7.973, 18.367], [10.465, 1.652, 18.633], [2.644, 5.407, 15.144], [1.787, 2.884, 16.869], [9.503, 3.262, 24.222], [7.062, 3.259, 24.277], [2.962, 1.507, 23.857], [6.743, 1.51, 22.459], [5.392, 4.922, 18.722], [8.209, 5.009, 23.851], [4.018, 5.04, 20.19], [1.814, 10.256, 24.283], [0.377, 3.259, 22.754], [9.466, 1.515, 22.266], [1.467, 3.226, 19.015], [4.198, 1.634, 20.11], [8.116, 3.249, 20.5], [2.928, 3.289, 20.398], [10.661, 10.365, 20.592], [2.962, 8.506, 23.86], [8.06, 6.67, 20.281], [1.457, 6.84, 19.062], [5.625, 6.76, 22.75], [6.739, 5.01, 22.46], [8.21, 8.508, 23.852], [8.092, 10.269, 20.119], [2.706, 1.057, 16.068], [4.215, 1.51, 22.272], [10.491, 8.545, 18.621], [7.063, 6.76, 24.275], [4.256, 10.262, 24.229], [9.002, 8.476, 20.038], [4.214, 8.513, 22.273], [4.212, 8.36, 20.116], [8.212, 1.51, 23.849], [1.491, 1.508, 22.468], [0.378, 10.257, 22.753], [10.592, 6.718, 20.558], [9.265, 5.001, 20.094], [9.382, 3.71, 15.502], [5.625, 3.259, 22.751], [7.935, 4.874, 18.44], [0.891, 10.569, 16.815], [1.401, 7.052, 17.036], [1.489, 5.01, 22.472], [1.816, 6.757, 24.29], [4.258, 6.76, 24.226], [3.727, 10.087, 16.641], [7.064, 10.26, 24.278], [10.66, 4.931, 18.528], [4.965, 10.257, 20.454], [9.46, 5.015, 22.267], [4.212, 5.013, 22.27], [9.504, 6.758, 24.231], [2.555, 1.251, 18.992], [1.491, 8.503, 22.471], [6.724, 3.335, 19.049], [5.624, 10.26, 22.754], [6.682, 6.663, 18.595], [8.723, 10.119, 16.265], [6.741, 8.51, 22.461], [5.203, 2.06, 18.444], [3.932, 6.8, 12.109], [7.934, 1.878, 18.261], [2.62, 5.039, 18.59], [6.173, 3.796, 14.813], [7.716, 5.401, 15.007], [9.629, 6.471, 15.47], [10.67, 3.312, 20.606], [10.175, 8.51, 16.238], [7.392, 0.29, 11.613], [3.756, 7.73, 15.79], [0.84, 5.0, 16.074], [6.409, 6.317, 16.508], [4.322, 4.257, 16.537], [2.471, 8.799, 19.182], [8.333, 8.833, 12.967], [7.946, 8.19, 18.263], [6.3, 10.248, 17.53], [9.272, 1.668, 16.446], [7.125, 1.423, 15.266]]}, "run_times": ["melt and quench of 2 cells with the learned potential PET-MAD, 64 runs (164 atoms): 2,105 to 6,146 s each on 4 vCPUs (AMD EPYC, Intel Xeon).", "r²SCAN relaxation, 128 runs (164 atoms): 163 to 2,644 s each on 16 vCPUs (AMD EPYC, Intel Xeon).", "HSE06 single point, 4 runs (164 atoms): 470 to 730 s each on 16 vCPUs (AMD EPYC, Intel Xeon)."]}